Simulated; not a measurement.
{"formula": "Hf6C2N3", "space_group": "P-31m", "property": "Bader charges", "method": {"name": "r²SCAN, with Bader's analysis of the density", "program": "our DFT code", "known_error": "In our tests on over 100 crystals, our DFT code's and VASP's mean charges of an element differed by 0.01 e in the median, and by about 0.3 e at most, in perchlorates, where our DFT code's match a calculation with all the electrons."}, "notes": ["A Bader charge is not an oxidation state: in a salt it's usually smaller, and in an alloy it also counts how the atoms share the space.", "Our own script averages the atoms' charges, and gives any maximum of the density on a bond between two like atoms of a non-metal or metalloid to those atoms.", "Electrons between the atoms, as in an electride, count as an atom's unless the density has a maximum there.", "The values leave out spin–orbit coupling."], "structure": {"cell": {"a": 5.524, "c": 5.407}, "sites": [["Hf", "6k", 0.3397, 0, 0.2448], ["C", "2c", "1/3", "2/3", 0], ["N", "1a", 0, 0, 0], ["N", "2d", "1/3", "2/3", 0.5]], "relaxed_in": "r²SCAN", "starting_structure": "a calculated one from the Alexandria database"}, "values": {"mean_charges_e": {"Hf": 1.66, "C": -2.08, "N": -1.93}, "mean_basin_volumes_Å3": {"Hf": 13.6, "C": 12.5, "N": 12.2}}, "ground_state": {"method": "r²SCAN", "program": "our DFT code", "energy_above_hull_meV_per_atom": 114, "magnetic_order": "none"}, "run_times": {"this_property": ["Our DFT code, r²SCAN single point with Bader charges (11 atoms, 9×9×9 k-mesh): 27 s on 4 vCPUs (AMD EPYC)."]}}